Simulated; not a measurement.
{"formula": "NbMo4Cr", "space_group": "P4/mmm", "property": "plasma frequency and Fermi velocity", "method": {"name": "r²SCAN", "program": "Our DFT code and BoltzTraP2 26.3.1", "known_error": "In our tests on 28 metals, its plasma frequencies missed the measured ones by 13% in the median and were mostly too high, most of all in the magnets Fe and FeSn, at 1.7 and 2.6 times the measured."}, "notes": ["BoltzTraP2 interpolated the bands from 528 irreducible k-points. The sums over the Fermi surface are at 300 K, without spin–orbit coupling. The plasma frequency is Drude's, unscreened. All electrons are taken to have one mean free path λ, which isn't calculated. Correlations that make electrons heavier are left out.", "These are the figures of the magnetic order that is given, and can change much with that order.", "The remaining notes are on the crystal's structure and ground state.", "r²SCAN puts the magnetic metals Cr, Fe and Co too low in energy beside many of their compounds, so one that has been made can seem unstable, most of all where that element is among its competing phases.", "r²SCAN can give a metal moments that are too large, or that the real one lacks, and can choose the wrong order."], "caution": "The crystal's structure or ground state is in some doubt; see the notes after the results.", "structure": {"cell": {"a": 3.138, "c": 9.406}, "sites": [["Nb", "1a", 0, 0, 0], ["Mo", "2g", 0, 0, 0.3395], ["Mo", "2h", 0.5, 0.5, 0.1765], ["Cr", "1d", 0.5, 0.5, 0.5]], "relaxed_in": "r²SCAN", "starting_structure": "a calculated one from the Alexandria database"}, "values": {"plasma_frequency_eV": 5.8, "rms_fermi_velocity_1e5_m_per_s": 6.76, "resistivity_times_mean_free_path_1e-16_ohm_m2": 11.0, "lowest_plasma_frequency_eV": 5.27, "highest_plasma_frequency_eV": 6.04, "resistivity_times_mean_free_path_along_best_axis_1e-16_ohm_m2": 10.4, "resistivity_times_mean_free_path_along_worst_axis_1e-16_ohm_m2": 12.5, "spin_polarisation_of_current_percent": -23}, "ground_state": {"method": "r²SCAN", "program": "our DFT code", "energy_above_hull_meV_per_atom": 97, "magnetic_order": "ferromagnetic", "kind_of_order_is_decided_in_this_method": false}, "repeats": [{"of": "a sum over the Fermi surface", "report": ["Fermi surface at 300 K, on the structure that our DFT code relaxed, by BoltzTraP2 on VASP's bands in r²SCAN without spin–orbit coupling.", "The plasma frequency is 6.05 eV in the ab plane and 5.27 along c, with a root mean square of 5.80. The root-mean-square velocity is 6.73 × 10⁵ m/s.", "With one mean free path for all electrons, the resistivity times that path is 10.4 × 10⁻¹⁶ Ω m² in the ab plane and 12.5 along c, with a harmonic mean of 11.0.", "The mean plasma frequency is 3.61 eV for the majority spin and 4.54 eV for the minority spin, which add in squares. In this sum the two have 0.19 and 0.25 states per eV and atom, with root-mean-square velocities of 6.44 and 6.94 × 10⁵ m/s. With one relaxation time, the current's spin polarisation is 22%, in favour of the minority spin.", "Each run chooses its own uniform k-mesh, which here has 6,174 points, so part of any difference from another run may be the mesh's."], "run_times": {"this_calculation": ["BoltzTraP2, band interpolation and Boltzmann transport, 3 runs (6 atoms, 14 bands): from 15 s (216 irreducible k-points) to 18 s (90 irreducible k-points) on 4 vCPUs (AMD EPYC), summing to 48 s."]}}], "notes_on_the_results": {"notes": ["The plasma frequency is 6.04 eV in the ab plane and 5.27 along c, with a root mean square of 5.80.", "The resistivity times λ is 10.4 × 10⁻¹⁶ Ω m² in the ab plane and 12.5 along c, with a harmonic mean of 11.0.", "The mean plasma frequency is 3.60 eV for the majority spin and 4.54 eV for the minority spin, which add in squares. In these sums the two spins have 0.18 and 0.25 states per eV and atom, with root-mean-square velocities of 6.46 and 6.97 × 10⁵ m/s. With one relaxation time, the current's spin polarisation is 23%, in favour of the minority spin.", "The remaining notes are on the crystal's structure and ground state.", "The magnetic order is undecided, since the lowest states are too close to rank with confidence."]}, "run_times": {"this_property": ["Our DFT code, r²SCAN single point with band energies (6 atoms, 968 k-points, bands at 90 k-points, spin-polarised): 21 s on 4 vCPUs (AMD EPYC).", "Our DFT code, r²SCAN single point with band energies, 4 runs (6 atoms, 968 k-points, spin-polarised): from 9 s (bands at 216 k-points) to 15 s (bands at 528 k-points) on 16 vCPUs (AMD EPYC), summing to 47 s.", "BoltzTraP2, band interpolation and Boltzmann transport, 3 runs (6 atoms): from 17 s (14 bands, 90 irreducible k-points) to 20 s (15 bands, 216 irreducible k-points) on 4 vCPUs (Intel Xeon), summing to 54 s.", "Together these used 18 vCPU-minutes."]}}